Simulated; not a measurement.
{"formula": "La5AgPb3", "space_group": "P6_3/mcm", "property": "orbital make-up of the electronic states", "method": {"name": "r²SCAN, with Löwdin's projections of the states", "program": "our DFT code", "known_error": "In our tests on 61 crystals, our DFT code and VASP agreed within 0.05 eV on a centre and 1 point on a share nine times in ten, but another choice of orbitals often changes a share by 10 to 60% of itself, and typically moves a centre by 0.1 eV, or by 0.3 for an early metal's d and 0.7 for a metal's p."}, "notes": ["Our DFT code projects the states on free atoms' orbitals, made orthogonal by Löwdin's method, and our own script averages over energy, so counts and shares are approximate.", "A shell's centre is the mean energy of the middle 80% of its filled states, over all its element's atoms, and its marks are the means around their 10% and 90% points. Its count includes its share of the bonds, so a formally empty shell has one too.", "Energies are from the Fermi level, and states are counted down to −12 eV, or −17 for La 5d, Pb 6s and Pb 6p. A shell may have gaps between its marks, so its centre is a mean and needn't be a level. Weight in a distant band can pull a mark far out, and the centre too.", "Densities of states are of both spins, and are converged to about 5%, except beside narrow peaks and in dips. Those at the Fermi level are averaged over about 0.1 eV, so beside a steep edge they take in its tail.", "The rest of the states lies in shells that aren't named, such as most elements' outer s, or in no orbital, as between the atoms. Most metals' empty p shells aren't projected on, so their neighbours' counts and shares take in part of that weight.", "The d shell of La is wide enough to take in part of the neighbours' states, so its weight in the filled states and at the Fermi level can be too high.", "The f shell of La is empty in the free atom, so its count is mixed in from other states, and its weight in the filled states and at the Fermi level depends much on the projection.", "These states are calculated without spin–orbit coupling, which would split Pb 6p.", "The remaining notes are on the crystal's structure and ground state.", "r²SCAN can give a metal moments that are too large, or that the real one lacks, and can choose the wrong order."], "structure": {"cell": {"a": 9.856, "c": 6.973}, "sites": [["La", "4d", "1/3", "2/3", 0], ["La", "6g", 0.2739, 0, 0.25], ["Ag", "2b", 0, 0, 0], ["Pb", "6g", 0.6232, 0, 0.25]], "relaxed_in": "r²SCAN", "starting_structure": "a calculated one from the Materials Project"}, "values": {"filled_shells": {"La 5d": {"electrons_per_atom": 2.1, "centre_eV": -1.45, "lower_mark_eV": -5.5, "upper_mark_eV": -0.3}, "La 4f": {"electrons_per_atom": 0.1, "centre_eV": -1.06, "lower_mark_eV": -3.8, "upper_mark_eV": -0.2}, "Ag 4d": {"electrons_per_atom": 9.8, "centre_eV": -5.11, "lower_mark_eV": -5.3, "upper_mark_eV": -4.9}, "Pb 6s": {"electrons_per_atom": 1.5, "centre_eV": -8.23, "lower_mark_eV": -8.5, "upper_mark_eV": -7.5}, "Pb 6p": {"electrons_per_atom": 3.0, "centre_eV": -1.41, "lower_mark_eV": -2.6, "upper_mark_eV": -0.5}}, "states_at_the_fermi_level_per_eV_per_atom": 0.49, "mean_states_per_eV_per_atom_in_ranges_from_the_fermi_level": {"−1.5 to 0 eV": 0.94, "−0.3 to 0 eV": 0.55, "0 to 0.3 eV": 0.56, "0 to 1.5 eV": 1.0}, "shares_at_the_fermi_level_percent": {"La 5d": 80, "Pb 6p": 8, "La 4f": 7, "the rest": 5}, "states_at_the_fermi_level_per_eV_per_atom_of_its_element": {"La 5d": 0.71, "La 4f": 0.059, "Ag 4d": 0.014, "Pb 6s": 0.007, "Pb 6p": 0.11}}, "ground_state": {"method": "r²SCAN", "program": "our DFT code", "energy_above_hull_meV_per_atom": 19, "magnetic_order": "ferromagnetic"}, "notes_on_the_results": {"notes": ["Within 1.5 eV of the Fermi level the density of states, per eV and atom and averaged over about 0.1 eV, is highest (1.91) at the upper end of that range. Within 1.5 eV of the Fermi level it is lowest (0.49) at −0.05 eV."]}, "run_times": {"this_property": ["Our DFT code, r²SCAN single point with density of states (18 atoms, 80 k-points, 640-point k-mesh for the density of states, spin-polarised): 1.8 min on 16 vCPUs (AMD EPYC)."]}}